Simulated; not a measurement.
{"material": "Yb on AlGaN₂(10-10)", "family": "contacts to nitride semiconductors", "design": {"semiconductor": "AlGaN2", "face": "(10-10)", "contact": "Yb"}, "name": "Yb on AlGaN₂(10-10)", "semiconductor": "AlGaN2", "semiconductor_face": "(10-10)", "contact": "Yb", "contact_structure": "fcc", "contact_space_group": "Fm-3m", "spin": "none, so any magnetic order is left out", "terminating_element": null, "segregated_element": null, "method": "Periodic cells of alternating semiconductor and contact, each with two interfaces and its own orientation of the contact, which takes the strain. The learned potential PET-MAD chose each cell's endings and arrangement. The DFT code then relaxed all but the semiconductor's middle in r²SCAN (PAW, 480 eV). A barrier joins r²SCAN's Fermi level to the bulk's HSE06 band edges through the electrostatic potential in that middle, with spin–orbit coupling in the valence edge. It is the named face's, and the interface energy is the mean of that face's and the opposite one's. The interface energy is against the bulk semiconductor and the strained contact, whose strain energy is the learned potential's, at the chemical potentials given, and against the pure element for any added atoms. A relaxation has settled once its forces are under 0.12 eV/Å and the next step promises under 0.03 eV, or once they are under 0.35 eV/Å and two steps have gained under 0.03 eV.", "check_against_measurements": {"summary": "This method failed its comparison with measurements on such contacts. Against published electron barriers of 13 contacts on GaN and AlN, it was 1.16 eV off (root mean square), though studies of n-type and p-type layers differ by more than that among themselves. Within one study, the difference between two contacts was 1.00 eV off, which is worse than the 0.42 eV of predicting none. AlGaN₂, BN, most compounds and interface energies are unchecked. That comparison came before the search was made to favour stoichiometric faces, and a rerun of most of its cases was still worse than predicting none. The calculated gaps of GaN and AlN are 3.15 and 5.61 eV, against a measured 3.43 (Liu et al., MRS Proceedings) and 6.02 (Physical Review B 82, 075208, 2010). So these values are this method's, and aren't known to be a real contact's.", "properties": {}}, "caution": "Some of these results are doubtful; see the notes after them.", "electron_barrier_eV": 2.26, "hole_barrier_eV": 1.92, "hse06_band_gap_eV": 4.18, "values_are": "means over the cells", "cells_without_a_result": 1, "barrier_standard_error_eV": 0.27, "barrier_standard_error_is": "from the 0.27 eV by which such a contact's cells usually scatter", "chemical_potentials_against_the_elements_eV": {"Al": -1.51, "Ga": -1.51, "N": -0.76, "Yb": 0.0}, "cells": [{"contact_face": "(311)", "contact_strains_percent": [-1.2, -3.5], "area_angstrom2": 64.1, "formula": "Al36Ga34N77Yb23", "electron_barrier_eV": 2.26, "hole_barrier_eV": 1.92, "rough_electron_barrier_at_the_opposite_face_eV": 1.4, "k_mesh": [4, 4, 1], "largest_force_eV_per_angstrom": 0.524, "relaxation_settled": false, "thickest_mixed_layer_angstrom": 1.5, "contact_atoms": 23, "contact_atoms_over_3.6_angstrom_from_the_semiconductors": 8, "structure_from_the_learned_potential": {"lattice_angstrom": [[-6.291, 0.0, 0.0], [-3.145, -10.195, 0.0], [-2.752, 0.491, 38.505]], "species": ["Yb", "N", "Yb", "Yb", "Yb", "Yb", "N", "N", "N", "Yb", "N", "N", "Al", "Al", "Al", "N", "N", "Al", "Ga", "Ga", "N", "N", "N", "N", "Ga", "Ga", "N", "N", "Al", "Al", "Al", "Al", "N", "N", "N", "Ga", "Ga", "N", "N", "N", "Ga", "Ga", "Al", "N", "Al", "N", "Al", "N", "Al", "N", "Ga", "N", "Ga", "N", "Ga", "N", "Ga", "N", "Al", "N", "Al", "N", "Al", "N", "Al", "N", "Ga", "N", "Ga", "N", "Ga", "N", "Ga", "N", "Al", "N", "Al", "N", "Al", "N", "Al", "N", "Ga", "N", "Ga", "N", "Ga", "N", "Ga", "N", "Al", "N", "Al", "N", "Al", "N", "Al", "N", "Ga", "N", "Ga", "N", "Ga", "N", "Ga", "N", "Al", "N", "Al", "N", "Al", "N", "Al", "N", "Ga", "N", "Ga", "N", "Ga", "N", "Ga", "N", "Al", "N", "N", "Al", "N", "Al", "N", "Al", "Ga", "N", "Ga", "N", "N", "N", "Ga", "Ga", "N", "N", "Al", "Al", "Al", "N", "Al", "N", "Ga", "N", "Ga", "N", "N", "N", "Yb", "Yb", "Yb", "N", "Yb", "Yb", "Yb", "Yb", "Yb", "Yb", "Yb", "Yb", "Yb", "Yb", "Yb", "Yb", "Yb", "Yb"], "cartesian_positions_angstrom": [[-5.513, -10.204, -15.384], [-6.595, -1.287, -14.754], [-7.768, -6.325, -13.48], [-8.73, -9.616, -13.703], [-4.692, -6.359, -13.591], [-4.752, -2.634, -13.302], [-3.1, -4.496, -13.348], [-3.439, -0.29, -13.319], [-6.27, -4.523, -13.167], [-1.545, -2.562, -13.112], [-3.132, -6.953, -11.616], [-6.282, -6.951, -11.553], [-3.132, -4.968, -11.416], [-6.261, -5.013, -11.351], [-3.19, -0.183, -11.477], [-6.277, -1.93, -11.313], [-3.12, -2.047, -11.24], [-6.333, -0.197, -10.82], [-7.85, -7.612, -10.587], [-4.722, -7.624, -10.609], [-7.861, -9.615, -10.478], [-4.693, -4.522, -10.424], [-4.8, -9.624, -10.479], [-1.559, -4.528, -10.426], [-4.685, -2.587, -10.318], [-1.587, -2.602, -10.269], [-7.866, -7.015, -8.717], [-4.712, -7.017, -8.727], [-4.706, -5.128, -8.629], [-7.86, -5.13, -8.627], [-4.69, 0.03, -8.583], [-1.629, 0.035, -8.577], [-4.722, -1.864, -8.56], [-1.562, -1.858, -8.537], [-3.156, -9.61, -7.749], [-3.147, -7.642, -7.768], [-6.288, -7.624, -7.762], [-6.285, -4.533, -7.726], [-3.139, -4.53, -7.721], [-6.304, -9.587, -7.694], [-3.148, -2.566, -7.668], [-6.282, -2.565, -7.663], [-3.144, -5.099, -5.895], [-3.146, -6.995, -5.936], [-6.289, -5.096, -5.895], [-6.29, -6.988, -5.932], [-3.146, -10.179, -5.896], [-6.29, -1.877, -5.883], [-6.292, -10.179, -5.876], [-3.146, -1.877, -5.887], [-4.718, -7.645, -4.994], [-4.718, -9.611, -4.994], [-7.864, -7.645, -4.994], [-7.864, -9.611, -4.994], [-1.573, -2.548, -4.994], [-1.573, -4.514, -4.994], [-4.718, -2.548, -4.994], [-4.718, -4.514, -4.994], [-1.573, -5.086, -3.178], [-7.864, -6.978, -3.178], [-4.718, -5.086, -3.178], [-4.718, -6.978, -3.178], [-7.864, -10.184, -3.178], [-4.718, -1.881, -3.178], [-4.718, -10.184, -3.178], [-1.573, -1.881, -3.178], [-3.145, -7.645, -2.27], [-3.145, -9.611, -2.27], [-6.291, -7.645, -2.27], [-6.291, -9.611, -2.27], [-6.291, -2.548, -2.27], [-6.291, -4.514, -2.27], [-3.145, -2.548, -2.27], [-3.145, -4.514, -2.27], [-6.291, -5.086, -0.454], [-6.291, -6.978, -0.454], [-3.145, -5.086, -0.454], [-3.145, -6.978, -0.454], [-6.291, -10.184, -0.454], [-3.145, -1.881, -0.454], [-3.145, -10.184, -0.454], [-6.291, -1.881, -0.454], [-7.864, -7.645, 0.454], [-7.864, -9.611, 0.454], [-4.718, -7.645, 0.454], [-4.718, -9.611, 0.454], [-4.718, -2.548, 0.454], [-4.718, -4.514, 0.454], [-1.573, -2.548, 0.454], [-1.573, -4.514, 0.454], [-4.718, -5.086, 2.27], [-4.718, -6.978, 2.27], [-1.573, -5.086, 2.27], [-7.864, -6.978, 2.27], [-4.718, -10.184, 2.27], [-1.573, -1.881, 2.27], [-7.864, -10.184, 2.27], [-4.718, -1.881, 2.27], [-6.291, -7.645, 3.178], [-6.291, -9.611, 3.178], [-3.145, -7.645, 3.178], [-3.145, -9.611, 3.178], [-3.145, -2.548, 3.178], [-3.145, -4.514, 3.178], [-6.291, -2.548, 3.178], [-6.291, -4.514, 3.178], [-3.145, -5.086, 4.994], [-3.145, -6.978, 4.994], [-6.291, -5.086, 4.994], [-6.291, -6.978, 4.994], [-3.145, -10.184, 4.994], [-6.291, -1.881, 4.994], [-6.291, -10.184, 4.994], [-3.145, -1.881, 4.994], [-4.723, -7.642, 5.91], [-4.72, -9.608, 5.903], [-7.856, -7.643, 5.901], [-7.865, -9.608, 5.907], [-1.573, -2.551, 5.892], [-1.571, -4.513, 5.911], [-4.719, -2.543, 5.886], [-4.72, -4.508, 5.907], [-4.717, -5.09, 7.72], [-4.726, -1.861, 7.692], [-7.837, -6.984, 7.707], [-1.579, 0.016, 7.724], [-1.577, -1.886, 7.694], [-7.854, -5.095, 7.731], [-4.725, -6.977, 7.731], [-4.722, 0.038, 7.737], [-3.175, -2.529, 8.582], [-3.15, -4.49, 8.629], [-3.134, -7.651, 8.599], [-6.277, -4.507, 8.663], [-6.287, -9.599, 8.649], [-3.164, -9.604, 8.638], [-6.273, -2.535, 8.587], [-6.281, -7.636, 8.694], [-3.034, -6.952, 10.338], [-3.14, -1.868, 10.384], [-6.242, -5.128, 10.473], [-3.155, -5.122, 10.412], [-3.12, 0.023, 10.476], [-6.353, -1.845, 10.377], [-3.217, -10.161, 10.48], [-6.314, -6.985, 10.527], [-1.592, -2.668, 10.964], [-1.558, -4.494, 11.414], [-7.894, -7.626, 11.33], [-7.888, -9.661, 11.361], [-4.696, -4.786, 11.605], [-4.761, -9.807, 11.543], [-4.764, -2.309, 11.906], [-4.506, -7.541, 11.93], [-1.406, -0.907, 13.594], [-8.362, -7.064, 13.346], [-7.322, -9.222, 13.654], [-6.418, -5.364, 13.555], [-3.168, -7.503, 15.548], [-3.064, -4.719, 13.376], [-5.108, -2.066, 15.78], [-2.275, 0.075, 17.488], [-5.521, -5.975, 17.978], [-8.454, -3.835, 17.106], [-5.421, -2.287, 19.394], [-8.571, -8.615, 19.231], [-2.288, -5.148, 20.882], [-5.432, -3.726, 22.677], [-2.258, -1.234, 21.55], [-5.404, -7.48, 21.459]]}, "structure_relaxed_in_r2scan": {"lattice_angstrom": [[-6.291, 0.0, 0.0], [-3.145, -10.195, 0.0], [-2.351, 0.297, 37.584]], "species": ["Yb", "N", "Yb", "Yb", "Yb", "Yb", "N", "N", "N", "Yb", "N", "N", "Al", "Al", "Al", "N", "N", "Al", "Ga", "Ga", "N", "N", "N", "N", "Ga", "Ga", "N", "N", "Al", "Al", "Al", "Al", "N", "N", "N", "Ga", "Ga", "N", "N", "N", "Ga", "Ga", "Al", "N", "Al", "N", "Al", "N", "Al", "N", "Ga", "N", "Ga", "N", "Ga", "N", "Ga", "N", "Al", "N", "Al", "N", "Al", "N", "Al", "N", "Ga", "N", "Ga", "N", "Ga", "N", "Ga", "N", "Al", "N", "Al", "N", "Al", "N", "Al", "N", "Ga", "N", "Ga", "N", "Ga", "N", "Ga", "N", "Al", "N", "Al", "N", "Al", "N", "Al", "N", "Ga", "N", "Ga", "N", "Ga", "N", "Ga", "N", "Al", "N", "Al", "N", "Al", "N", "Al", "N", "Ga", "N", "Ga", "N", "Ga", "N", "Ga", "N", "Al", "N", "N", "Al", "N", "Al", "N", "Al", "Ga", "N", "Ga", "N", "N", "N", "Ga", "Ga", "N", "N", "Al", "Al", "Al", "N", "Al", "N", "Ga", "N", "Ga", "N", "N", "N", "Yb", "Yb", "Yb", "N", "Yb", "Yb", "Yb", "Yb", "Yb", "Yb", "Yb", "Yb", "Yb", "Yb", "Yb", "Yb", "Yb", "Yb"], "cartesian_positions_angstrom": [[-5.394, -10.35, -15.148], [-6.572, -1.23, -14.522], [-7.758, -6.227, -13.458], [-8.476, -9.568, -14.278], [-4.7, -6.361, -13.454], [-4.73, -2.608, -13.219], [-3.115, -4.54, -13.279], [-3.525, -0.197, -13.342], [-6.221, -4.548, -13.123], [-1.463, -2.73, -13.142], [-3.142, -6.92, -11.551], [-6.289, -6.934, -11.512], [-3.134, -4.978, -11.374], [-6.253, -5.018, -11.31], [-3.21, -0.161, -11.524], [-6.282, -1.968, -11.298], [-3.125, -2.038, -11.297], [-6.313, -0.15, -11.115], [-7.862, -7.631, -10.596], [-4.724, -7.64, -10.594], [-7.866, -9.624, -10.479], [-4.689, -4.513, -10.386], [-4.778, -9.637, -10.522], [-1.558, -4.513, -10.405], [-4.685, -2.572, -10.323], [-1.584, -2.571, -10.308], [-7.866, -7.013, -8.703], [-4.716, -7.018, -8.704], [-4.706, -5.127, -8.615], [-7.861, -5.125, -8.623], [-4.71, 0.031, -8.622], [-1.606, 0.032, -8.634], [-4.716, -1.865, -8.552], [-1.57, -1.863, -8.546], [-3.158, -9.61, -7.739], [-3.145, -7.651, -7.766], [-6.292, -7.639, -7.766], [-6.285, -4.528, -7.714], [-3.138, -4.526, -7.706], [-6.298, -9.597, -7.718], [-3.145, -2.561, -7.676], [-6.287, -2.559, -7.679], [-3.144, -5.1, -5.896], [-3.146, -6.994, -5.927], [-6.29, -5.097, -5.899], [-6.291, -6.991, -5.927], [-3.148, -10.179, -5.909], [-6.29, -1.88, -5.882], [-6.291, -10.179, -5.899], [-3.145, -1.879, -5.881], [-4.718, -7.645, -4.994], [-4.718, -9.611, -4.994], [-7.864, -7.645, -4.994], [-7.864, -9.611, -4.994], [-1.573, -2.548, -4.994], [-1.573, -4.514, -4.994], [-4.718, -2.548, -4.994], [-4.718, -4.514, -4.994], [-1.573, -5.086, -3.178], [-7.864, -6.978, -3.178], [-4.718, -5.086, -3.178], [-4.718, -6.978, -3.178], [-7.864, -10.184, -3.178], [-4.718, -1.881, -3.178], [-4.718, -10.184, -3.178], [-1.573, -1.881, -3.178], [-3.145, -7.645, -2.27], [-3.145, -9.611, -2.27], [-6.291, -7.645, -2.27], [-6.291, -9.611, -2.27], [-6.291, -2.548, -2.27], [-6.291, -4.514, -2.27], [-3.145, -2.548, -2.27], [-3.145, -4.514, -2.27], [-6.291, -5.086, -0.454], [-6.291, -6.978, -0.454], [-3.145, -5.086, -0.454], [-3.145, -6.978, -0.454], [-6.291, -10.184, -0.454], [-3.145, -1.881, -0.454], [-3.145, -10.184, -0.454], [-6.291, -1.881, -0.454], [-7.864, -7.645, 0.454], [-7.864, -9.611, 0.454], [-4.718, -7.645, 0.454], [-4.718, -9.611, 0.454], [-4.718, -2.548, 0.454], [-4.718, -4.514, 0.454], [-1.573, -2.548, 0.454], [-1.573, -4.514, 0.454], [-4.718, -5.086, 2.27], [-4.718, -6.978, 2.27], [-1.573, -5.086, 2.27], [-7.864, -6.978, 2.27], [-4.718, -10.184, 2.27], [-1.573, -1.881, 2.27], [-7.864, -10.184, 2.27], [-4.718, -1.881, 2.27], [-6.291, -7.645, 3.178], [-6.291, -9.611, 3.178], [-3.145, -7.645, 3.178], [-3.145, -9.611, 3.178], [-3.145, -2.548, 3.178], [-3.145, -4.514, 3.178], [-6.291, -2.548, 3.178], [-6.291, -4.514, 3.178], [-3.145, -5.086, 4.994], [-3.145, -6.978, 4.994], [-6.291, -5.086, 4.994], [-6.291, -6.978, 4.994], [-3.145, -10.184, 4.994], [-6.291, -1.881, 4.994], [-6.291, -10.184, 4.994], [-3.145, -1.881, 4.994], [-4.722, -7.646, 5.916], [-4.719, -9.609, 5.908], [-7.86, -7.647, 5.91], [-7.864, -9.611, 5.91], [-1.573, -2.546, 5.912], [-1.572, -4.51, 5.906], [-4.72, -2.54, 5.914], [-4.72, -4.506, 5.899], [-4.726, -5.088, 7.716], [-4.727, -1.874, 7.728], [-7.854, -6.985, 7.712], [-1.58, 0.008, 7.743], [-1.579, -1.89, 7.717], [-7.861, -5.092, 7.731], [-4.731, -6.98, 7.728], [-4.722, 0.021, 7.753], [-3.158, -2.532, 8.645], [-3.161, -4.498, 8.618], [-3.146, -7.662, 8.616], [-6.28, -4.504, 8.648], [-6.29, -9.609, 8.661], [-3.158, -9.614, 8.655], [-6.294, -2.534, 8.654], [-6.294, -7.649, 8.683], [-3.103, -6.972, 10.374], [-3.134, -1.878, 10.445], [-6.283, -5.109, 10.454], [-3.163, -5.118, 10.394], [-3.123, 0.021, 10.511], [-6.362, -1.86, 10.452], [-3.197, -10.159, 10.514], [-6.336, -6.969, 10.482], [-1.6, -2.628, 11.301], [-1.588, -4.563, 11.367], [-7.908, -7.579, 11.368], [-7.875, -9.628, 11.413], [-4.72, -4.745, 11.598], [-4.747, -9.725, 11.531], [-4.755, -2.347, 11.857], [-4.629, -7.516, 11.837], [-1.376, -0.613, 13.55], [-8.21, -7.024, 13.347], [-7.394, -9.165, 13.6], [-6.431, -5.28, 13.484], [-3.005, -7.374, 15.385], [-3.059, -4.797, 13.248], [-5.062, -2.04, 15.508], [-2.378, 0.237, 17.203], [-5.489, -5.743, 17.445], [-8.41, -3.584, 16.858], [-5.279, -2.273, 19.003], [-8.677, -8.718, 18.962], [-2.341, -5.316, 20.219], [-5.487, -4.064, 21.947], [-2.101, -1.504, 20.941], [-5.521, -7.469, 20.586]]}}], "notes_on_the_results": {"known_limit": "This design's search didn't favour stoichiometric faces. "}, "run_times": ["structure search with the learned potential PET-MAD, 2 runs (170 atoms): 687 to 688 s each on 16 vCPUs (AMD EPYC).", "r²SCAN relaxation (170 atoms): 4,827 s on 16 vCPUs (AMD EPYC).", "r²SCAN single point (170 atoms): 3,133 s on 16 vCPUs (AMD EPYC).", "r²SCAN relaxation, with no result: 2,956 s on 16 vCPUs (AMD EPYC)."]}